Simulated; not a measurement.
{"formula": "BaZn2Sn2O7", "space_group": "I4/mmm", "property": "refractive index and optical absorption", "method": {"name": "r²SCAN by independent particles, moved to HSE06's gap, without excitons, local fields, phonons or spin–orbit coupling", "program": "dft", "known_error": "In our tests on 54 crystals with direct gaps over 1.2 eV, it missed the refractive index measured below the gap by 3% on average, while Abbe numbers were about a quarter too high, and absorption near the edge was often only half the measured."}, "notes": ["The onsets share the error of HSE06's gap. In our tests on 31 oxides and halides of Zn, Cd, Ga, In, Ge, Sn or Sb, HSE06's gap was nearly always narrower than the measured one, by 0.55 eV on average.", "The remaining notes are on the crystal's structure and ground state.", "The gap of an oxide of Zn, Cd, In or tetravalent Sn in r²SCAN is often half the real one."], "structure": {"cell": {"a": 4.156, "c": 17.29}, "sites": [["Ba", "2a", 0, 0, 0], ["Zn", "4d", 0, 0.5, 0.25], ["Sn", "4e", 0, 0, 0.3831], ["O", "2b", 0, 0, 0.5], ["O", "4e", 0, 0, 0.2649], ["O", "8g", 0, 0.5, 0.1212]], "relaxed_in": "r²SCAN", "starting_structure": "a calculated one from the Alexandria database"}, "values": {"refractive_index_at_long_wavelengths": 1.98, "electronic_permittivity": 3.93, "refractive_index_at_589_nm": 2.03, "birefringence_at_long_wavelengths": 0.002, "birefringence_at_589_nm": 0.0, "abbe_number": 29, "onset_of_direct_absorption_at_1_per_μm_eV": 3.6, "onset_above_band_gap_eV": 0.75, "onset_of_direct_absorption_at_10_per_μm_eV": 4.53, "direct_absorption_at_589_nm_per_μm": 0, "efficiency_of_an_ideal_solar_cell_0.5_μm_thick_by_direct_absorption_percent": 0.7}, "ground_state": {"method": "r²SCAN", "program": "dft", "energy_above_hull_meV_per_atom": 75, "magnetic_order": "none"}, "notes_on_the_results": {"notes": ["Every transition is moved up by 0.99 eV, which makes the least direct gap 3.57 eV, as in HSE06. The band gap in HSE06 is 2.84 eV, and without phonons nothing is absorbed between the two.", "The transition across r²SCAN's least direct gap, at Γ, is allowed: its Kane energy 2|p|²/m is 3.38 eV, as a mean over polarisations (5.1 across c and 0.00 along c). That is summed over the 2 transitions within about 0.03 eV of the lowest.", "Some polarisation reaches 1 per μm at 3.58 eV, and at 3.91 eV all of them do, a spread of 0.33 eV. By axis, it is first reached at 3.58 eV across c and 3.91 eV along c.", "Up to 11 eV, the mean ε₂, smoothed by 0.1 eV, has peaks of 4.7 at 8.3 eV and 4.4 at 9.5 eV.", "Sunlight (AM1.5G) offers 2.8 mA/cm² above the band gap of 2.84 eV, of which a film 500 nm thick on a mirror, with no reflection at its front, absorbs 0.3 by direct transitions. With only the radiative loss of a perfect absorber with that gap, a film's efficiency would be 0.7%. With so indirect a gap a real film also absorbs with a phonon's help, as silicon does, and could be far more efficient."]}, "run_times": {"this_property": ["HSE06 single point with band energies (12 atoms, 64 k-points, bands at 2 k-points): 14 s on 16 vCPUs (AMD EPYC).", "r²SCAN single point with independent-particle optics (12 atoms, 100 k-points, 50-point k-mesh for the optics, 91 bands, k·p interpolation between the k-points): 24 s on 4 vCPUs (AMD EPYC).", "r²SCAN single point with independent-particle optics (12 atoms, 100 k-points, 1 k-point for the optics, 24 empty bands): 9 s on 4 vCPUs (AMD EPYC).", "Together these used 5.9 vCPU-minutes."]}}